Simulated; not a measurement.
{"formula": "LiSrN", "space_group": "Pnma", "property": "orbital make-up of the electronic states", "method": {"name": "r²SCAN, with Löwdin's projections of the states", "program": "our DFT code", "known_error": "In our tests on 61 crystals, our DFT code and VASP agreed within 0.05 eV on a centre and 1 point on a share nine times in ten, but another choice of orbitals often changes a share by 10 to 60% of itself, and typically moves a centre by 0.1 eV, or by 0.3 for an early metal's d and 0.7 for a metal's p."}, "notes": ["Our DFT code projects the states on free atoms' orbitals, made orthogonal by Löwdin's method, and our own script averages over energy, so counts and shares are approximate.", "A shell's centre is the mean energy of the middle 80% of its filled states, over all its element's atoms, and its marks are the means around their 10% and 90% points. Its count includes its share of the bonds, so a formally empty shell has one too.", "What a shell has below the lowest energy that is counted, as in the 2s bands of N, O and F, is left out, so its count can be short.", "Energies are from the valence-band top, and states are counted down to −12 eV. A shell may have gaps between its marks, so its centre is a mean and needn't be a level. Weight in a distant band can pull a mark far out, and the centre too.", "The shares of the highest filled and the lowest empty state are means over any states that are degenerate with them. Those within 0.3 eV can differ, since a flatter band nearby can outweigh that state.", "The empty d shell of Sr is projected on for the shares, and not for the counts.", "The d shell of Sr is wide enough to take in part of the neighbours' states, so its weight in the filled states can be too high.", "The remaining notes are on the crystal's structure and ground state.", "The gap in r²SCAN is typically 20 to 30% too narrow, by our tests."], "caution": "Some of these results are doubtful; see the notes after them.", "values": {"filled_shells": {"N 2p": {"electrons_per_atom": 4.8, "centre_eV": -0.84, "lower_mark_eV": -1.6, "upper_mark_eV": -0.2}}, "shares_within_0.3_eV_of_the_valence_band_top_percent": {"N 2p": 85, "Sr 4d": 10, "the rest": 5}, "shares_within_0.3_eV_of_the_conduction_band_bottom_percent": {"Sr 4d": 9, "N 2p": 7, "the rest": 84}, "shares_of_the_highest_filled_state_percent": {"N 2p": 84, "Sr 4d": 10, "the rest": 6}, "shares_of_the_lowest_empty_state_percent": {"Sr 4d": 8, "N 2p": 1, "the rest": 91}}, "structure": {"cell": {"a": 9.124, "b": 3.762, "c": 5.779}, "sites": [["Li", "4c", 0.0367, 0.25, 0.076], ["Sr", "4c", 0.1587, 0.25, 0.5218], ["N", "4c", 0.4155, 0.25, 0.7271]], "relaxed_in": "r²SCAN", "starting_structure": "a calculated one from the Alexandria database"}, "ground_state": {"method": "r²SCAN", "program": "our DFT code", "energy_above_hull_meV_per_atom": 0, "magnetic_order": "none"}, "notes_on_the_results": {"notes": ["The rest of the states lies in shells that aren't named, such as most elements' outer s, or in no orbital, as between the atoms. At the conduction-band bottom it is so large that the named shells are a poor description. Most metals' empty p shells aren't projected on, so their neighbours' counts and shares take in part of that weight."]}, "run_times": {"this_property": ["Our DFT code, r²SCAN single point with density of states, 2 runs (12 atoms, 105 k-points, 900-point k-mesh for the density of states): 14 to 16 s each on 16 vCPUs (Intel Xeon).", "Of these, the runs added for the analysis of the shells (methods run: r²SCAN) used 4.3 vCPU-minutes.", "Of these, the runs added for the analysis of the band edges (methods run: r²SCAN) used 3.7 vCPU-minutes.", "A calculation may also rest on runs that weren't added for it."]}}